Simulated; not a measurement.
{"formula": "CuAu5Ga2", "space_group": "Pbam", "property": "optical response and colour of a metal", "method": {"name": "r²SCAN", "program": "dft", "known_error": "In our tests on 21 metals, its reflectance near 633 nm missed the measured one by 4 percentage points in the median, but by 19 to 28 in copper, TiN and AuAl₂, and in an earlier test by 38 in VN."}, "notes": ["The spectrum is that of independent particles, without local fields or spin–orbit coupling. The free electrons' damping isn't calculated, but taken as 0.1 eV. The transitions between bands are smeared by 0.1 eV, and their lifetimes, which would smooth peaks and dips, are left out.", "A reflectance is a flat surface's at normal incidence, and the colour is that of its mirror reflection in daylight. They and ε are means over polarisations. The film is free-standing and has that mean ε, and the sunlight is AM1.5G. The sphere is far smaller than the wavelength, and a value for a range is a mean over photon energy.", "r²SCAN puts the filled d bands of Au too high, so any transitions from them begin too low, in a true metal by some tenths of an eV.", "The lowest plasmon is taken as the first energy at which ε₁ rises through zero with an ε₂ under 2, or under 5 if that zero is sharp."], "structure": {"cell": {"a": 5.631, "b": 10.333, "c": 4.647}, "sites": [["Cu", "2a", 0, 0, 0], ["Au", "2c", 0, 0.5, 0], ["Au", "4g", 0.2053, 0.2481, 0], ["Au", "4h", 0.197, 0.0897, 0.5], ["Ga", "4h", 0.1764, 0.352, 0.5]], "relaxed_in": "r²SCAN", "starting_structure": "a calculated one from the Alexandria database"}, "values": {"unscreened_plasma_energy_of_free_electrons_eV": 5.96, "least_unscreened_plasma_energy_over_polarisations_eV": 4.8, "polarisation_of_plasmon_and_onset": "along c", "lowest_plasmon_eV": null, "interband_onset_eV": null, "reflectance_percent": {"450 nm": 64, "550 nm": 69, "633 nm": 72, "650 nm": 72}, "permittivity_at_633_nm": {"ε1": -16, "ε2": 20}, "interband_ε2": {"0.5 eV": 131, "0.75 eV": 67, "1 eV": 38, "1.25 eV": 30, "1.5 eV": 26, "2 eV": 19, "3 eV": 9.2, "5 eV": 5.0}, "plasmonic_quality_−ε1/ε2_at_633_nm": 0.8, "colour_CIELAB": {"L*": 87, "a*": 0, "b*": 5, "C*": 5}, "sunlight_absorbed_by_an_opaque_piece_percent": 26, "daylight_through_a_10_nm_film_percent": 23, "width_of_hyperbolic_range_eV": 0.0, "absorption_of_a_small_sphere_in_water_um2_per_um3": {"400 to 700 nm": 17, "700 to 1350 nm": 3.3}, "mean_interband_ε2_from_800_to_2500_nm": 51}, "ground_state": {"method": "r²SCAN", "program": "dft", "energy_above_hull_meV_per_atom": 61, "magnetic_order": "none"}, "notes_on_the_results": {"notes": ["The free electrons' plasma energy is 5.96 eV (4.8 along a, 4.9 along b and 7.7 along c). The plasmon is given for light polarised along c, where the crystal conducts best. That polarisation's ε₁ first rises through zero at 10.57 eV, but with an ε₂ of 2.1 that is too damped to count as a plasmon. With such a loss a zero counts only if its width is under a fifth of its energy, and this one's width is more than that energy. That polarisation has no plasmon up to 22 eV.", "For light polarised along c, the ε₂ of the transitions between bands is already over 1 at 0.3 eV, the lowest energy that is looked at, so no onset is given.", "The absorption of a small sphere of it in water has no strong, clear peak between 0.5 and 5 eV, but rises to 90 μm² per μm³ by 5 eV. The sphere's plasmon needs ε₁ near −3.5 and a small ε₂."]}, "run_times": {"this_property": ["r²SCAN single point with independent-particle optics (16 atoms, 252 k-points, 126-point k-mesh for the optics, 223 bands, k·p interpolation between the k-points): 67 s on 16 vCPUs (Intel Xeon)."]}}